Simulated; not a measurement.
{"formula": "Bi2Ga2Al2O9", "space_group": "Pbam", "property": "relaxed structure and formation energy", "method": {"name": "r²SCAN", "program": "dft", "known_error": "On oxides and halides in our tests, it missed measured formation enthalpies by 0.07 eV per atom and volumes by 1% on average. Its competing phases and elements may have used any of our builds. Put on one zero, their energies agreed within 0.13 meV per atom in nine of ten, but about one magnetic run in fifty ended in another state."}, "notes": ["A learned potential took the relaxation's first steps, and DFT finished it. No distortion of lower symmetry was looked for, except any that an order of spins or orbitals brings, so the crystal may be unstable against one.", "The values with spin–orbit coupling rest on a further run, with no atom moved. All the others leave it out. In our tests on four compounds of Pb, formation energies lay 0.12 eV per atom below measured enthalpies on average without the coupling, and 0.03 below with it.", "The hull is built from a list of measured and predicted phases of these elements, in the same method. Most of those were relaxed by a learned potential and then loosely by DFT, which in a few left the potential's cell as it was.", "Without spin–orbit coupling, which lowers free atoms of Tl, Pb, Bi and Po, the cohesive energy is too high.", "A label such as O1 counts that element's sites, in the structure's order.", "The relaxed crystal is itself among the listed phases, one from the Materials Project.", "With spin–orbit coupling a gap in r²SCAN is usually too narrow, so it needn't be nearer the real one than the gap without."], "values": {"formation_energy_eV_per_atom": -2.242, "energy_above_hull_meV_per_atom": 13, "cohesive_energy_eV_per_atom": 5.11, "band_gap_eV": 3.54, "gap_is_direct": false, "least_direct_gap_eV": 3.58, "density_g_per_cm3": 6.64, "volume_Å3_per_atom": 12.59, "magnetic_order": "none", "formation_energy_with_spin_orbit_eV_per_atom": -2.183, "band_gap_with_spin_orbit_eV": 3.34, "least_direct_gap_with_spin_orbit_eV": 3.39, "dimensions_of_bonding": 3, "is_polar": false, "nearest_neighbours_Å": {"Al–O": 1.74, "Ga–O": 1.93, "Bi–O": 2.15}, "neighbours": {"Bi": "6 O (4 at 2.15 to 2.39 and 2 at 2.95 Å) [4 more O at 3.53 Å]", "Ga": "6 O (2 at 1.93, 2 at 1.99 and 2 at 2.03 Å) [GaO₆ octahedron, angles 80 to 96°]", "Al": "4 O (1 at 1.74, 1 at 1.77 and 2 at 1.80 Å) [AlO₄ tetrahedron, angles 106 to 113°]", "O1": "2 Al at 1.74 Å (180° apart)", "O2": "2 Ga at 1.99 Å and 2 Bi at 2.18 and 2.39 Å", "O3": "1 Al at 1.77 Å and 2 Ga at 1.93 Å", "O4": "1 Al at 1.80 Å, 1 Ga at 2.03 Å and 2 Bi at 2.15 and 2.95 Å"}, "shortest_distances_of_other_pairs_Å": {"Ga–Ga": 2.78, "Bi–Ga": 3.28, "Ga–Al": 3.34, "Al–Al": 3.48, "Bi–Al": 3.52, "Bi–Bi": 3.97}, "lowest_mixture_of_other_formulas": [{"formula": "Bi2Al4O9", "space_group": "Pbam", "share_of_atoms": 0.5, "formation_energy_eV_per_atom": -2.661, "structure_is_from": "the Materials Project"}, {"formula": "Bi2Ga4O9", "space_group": "Pbam", "share_of_atoms": 0.5, "formation_energy_eV_per_atom": -1.841, "structure_is_from": "the Materials Project"}], "energy_above_that_mixture_meV_per_atom": 9}, "structure": {"cell": {"a": 7.843, "b": 8.255, "c": 5.833}, "sites": [["Bi", "4g", 0.1766, 0.3276, 0], ["Ga", "4e", 0, 0, 0.2614], ["Al", "4h", 0.1455, 0.6591, 0.5], ["O", "2d", 0, 0.5, 0.5], ["O", "4g", 0.1489, 0.0646, 0], ["O", "4h", 0.142, 0.0887, 0.5], ["O", "8i", 0.1272, 0.7863, 0.251]], "relaxed_in": "r²SCAN", "before_relaxation": {"source": "a calculated one from the Alexandria database", "space_group": "Pbam", "cell": {"a": 7.893, "b": 8.407, "c": 5.919}, "sites": [["Bi", "4g", 0.1782, 0.3226, 0], ["Ga", "4e", 0, 0, 0.262], ["Al", "4h", 0.1438, 0.6578, 0.5], ["O", "2d", 0, 0.5, 0.5], ["O", "4g", 0.1519, 0.0596, 0], ["O", "4h", 0.1434, 0.0871, 0.5], ["O", "8i", 0.1233, 0.7833, 0.2518]]}}, "notes_on_the_results": {"notes": ["Through its 6 O, Bi shares edges with 2 Bi and 4 Ga, and corners with 2 Bi (Bi–O–Bi 139°) and 4 Al. Through its 6 O, Ga shares edges with 4 Bi and 2 Ga, and corners with 4 Al. Through its 4 O, Al shares corners with 4 Bi, 4 Ga and 1 Al (Al–O–Al 180°).", "The formation energy is relative to rhombohedral Bi, α-Ga, fcc Al and O₂ molecules.", "The crystal lies 13 meV per atom above another structure of this formula, one from the Materials Project in space group Pbam too but with its atoms arranged differently. That structure has a formation energy of −2.255 eV per atom and 12.4 Å³ per atom, and is listed with 30 atoms in its primitive cell. On its own mesh of k-points, that structure's gap is 3.4 eV in r²SCAN.", "No moments survive from a start with parallel spins.", "The band gap is indirect, from a point near k = (0, 0.24, 0) to the zone-boundary point k = (0, 0, 0.5). The least direct gap lies at the zone-boundary point k = (0, 0, 0.5). Here k is in the reciprocal axes of the conventional cell.", "Without spin–orbit coupling, a wide gap in r²SCAN of an oxide of Bi is typically within about 10% of the measured edge of absorption."]}, "run_times": {"relaxation_and_ground_state": ["The learned potential PET-MAD, first guess at the structure, which DFT may not use (30 atoms): 15 s on 4 vCPUs (AMD EPYC).", "r²SCAN single point, 2 runs (30 atoms): 12 s (16 k-points) and 22 s (24 k-points, spin-polarised) on 4 vCPUs (AMD EPYC).", "r²SCAN single point (30 atoms, 120 k-points): 9 s on 16 vCPUs (AMD EPYC).", "r²SCAN relaxation (30 atoms, 24 k-points, 5 steps): 11 s on 16 vCPUs (AMD EPYC).", "r²SCAN single point with band energies (30 atoms, 24 k-points, bands at 54 k-points): 14 s on 16 vCPUs (AMD EPYC).", "r²SCAN single point with band energies (30 atoms, 24 k-points, bands at 12 k-points): 17 s on 4 vCPUs (AMD EPYC).", "r²SCAN+SOC single point with band energies, 2 runs (30 atoms, 16 k-points): 18 s (with a search for the band edges over many further k-points) and 21 s (bands at 14 k-points) on 16 vCPUs (AMD EPYC).", "Together these used 24 vCPU-minutes."]}}